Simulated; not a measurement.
{"formula": "AlAs", "space_group": "F-43m", "property": "the elastic constants, and the bulk, shear and Young's moduli", "method": {"name": "small strains, starting from the crystal as relaxed in r²SCAN", "program": "our DFT code", "run_in": "r²SCAN", "as_run": ["Our DFT code strained the relaxed crystal, in r²SCAN."], "in_general": "The cell is strained slightly along each independent direction, its atoms are relaxed, and the elastic constants are read from the stresses, in the ground state's own method and magnetic order. The moduli are Hill's means for a dense polycrystal at 0 K. They say how a perfect crystal gives at first, and nothing of when it yields or breaks. Our DFT code, VASP or ABINIT gives the forces and stresses, and our own scripts fit the constants to them. Outside our DFT code they also relax the atoms, and they correct VASP's stress for its cutoff."}, "notes": ["Our DFT code strained the relaxed crystal, in r²SCAN."], "values": {"bulk_modulus_in_GPa": 76, "shear_modulus_in_GPa": 45, "Young's_modulus_in_GPa": 113}, "structure": {"cell": {"a": 5.678}, "sites": [["Al", "4a", 0, 0, 0], ["As", "4c", 0.25, 0.25, 0.25]], "relaxed_in": "r²SCAN", "starting_structure": "a measured one from the Crystallography Open Database"}, "notes_on_the_results": {"notes": ["Elastic constants in GPa (atoms relaxed under strains of about 1%): C₁₁ = 117, C₁₂ = 55.4, C₄₄ = 58.3.", "A polycrystal, by Hill's mean: bulk modulus 75.9 GPa, shear modulus 45.0 GPa, Young's modulus 113 GPa, Poisson's ratio 0.25."]}, "run_times": {"this_calculation": ["Our DFT code, r²SCAN relaxation in a fixed cell for the elastic constants, 2 runs (2 atoms, 7×7×7 k-mesh, 3 steps): 5 to 10 s each on 4 vCPUs (Intel Xeon)."]}}